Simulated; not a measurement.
{"formula": "Mn5Co4Ru", "space_group": "P4/mmm", "property": "Mössbauer parameters", "of": {"nucleus": "99Ru"}, "method": {"name": "r²SCAN", "program": "dft", "known_error": "In our tests its isomer shifts missed 11 measured ones by 0.06 mm/s on average, of a range of 1.9."}, "notes": ["The parameters are for atoms at rest. Velocities are for the γ ray of 89.4 keV. The coupling is eQVzz, for the excited level's tabulated quadrupole moment Q of +231 mb (Stone, IAEA, INDC(NDS)-0833, 2021).", "The hyperfine field rests on the calculated magnetic order, leaves out its orbital and dipolar parts, which can be as large, and isn't given as a value. In our tests on two oxides, with parallel spins, it was 0.9 and 2.9 times the measured one.", "The isomer shift is against Ru metal, from the density at the nucleus by a straight line that is fitted to the measured shifts of 11 sites. Four of those are complex ions, which we calculated in salts of our own choice. We haven't compared this nucleus's calculated couplings with measured ones.", "The gradients are those of the magnetic state, whose order, uneven filling of the orbitals or slight distortion can give a site a gradient or an asymmetry that the structure's symmetry forbids.", "The remaining notes are on the crystal's structure and ground state.", "r²SCAN puts the magnetic metals Cr, Fe and Co too low in energy beside many of their compounds, so one that has been made can seem unstable, most of all where that element is among its competing phases.", "r²SCAN can give a metal moments that are too large, or that the real one lacks, and can choose the wrong order.", "r²SCAN's large moments on Mn made several metals' volumes over 5% too large in our tests."], "caution": "Some of these results are doubtful; see the notes after them.", "values": {"sites": {"Ru": {"isomer_shift_mm_per_s": -0.01, "quadrupole_coupling_mm_per_s": -0.05, "Vzz_1e21_V_per_m2": -0.64, "asymmetry": 0, "Vzz_axis": "along c", "contact_hyperfine_field_T": null}}}, "structure": {"cell": {"a": 2.863, "c": 14.515}, "sites": [["Mn", "1a", 0, 0, 0], ["Mn", "2g", 0, 0, 0.1943], ["Mn", "2g", 0, 0, 0.3889], ["Co", "2h", 0.5, 0.5, 0.0969], ["Co", "2h", 0.5, 0.5, 0.293], ["Ru", "1d", 0.5, 0.5, 0.5]], "relaxed_in": "r²SCAN", "starting_structure": "a calculated one from the Alexandria database"}, "ground_state": {"method": "r²SCAN", "program": "dft", "energy_above_hull_meV_per_atom": 57, "magnetic_order": "ferrimagnetic"}, "notes_on_the_results": {"notes": ["At Ru, a coarser mesh of k-points changes the quadrupole coupling by 0.01 mm/s.", "At Ru the calculation gives a contact hyperfine field of −39.9 T, counted as positive along the crystal's net spin moment.", "By Löwdin's projections, Ru's d orbitals hold 7.41 electrons, and dxy + dx²−y² − (dxz + dyz)/2 − dz² is 0.00, with z along the axis of Vzz. These counts move charge from anions to cations, so they compare only between sites with like neighbours, and to about 0.03 electron. A positive imbalance makes Vzz more positive, but uneven p orbitals, which aren't counted, often outweigh it."]}, "run_times": {"this_property": ["r²SCAN single point with electric field gradients, 2 runs (10 atoms, spin-polarised): 94 s (1,452 k-points) and 3.5 min (3,136 k-points) on 16 vCPUs (Intel Xeon).", "r²SCAN single point (10 atoms, 784 k-points, spin-polarised): 54 s on 16 vCPUs (Intel Xeon).", "Together these used 96 vCPU-minutes."]}}